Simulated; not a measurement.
{"formula": "MgSc2Se4", "space_group": "Fd-3m", "property": "point defect", "of": {"defect": "Li on Mg's site"}, "method": {"name": "r²SCAN supercell at one k-point, searched from several starting structures in PBEsol, corrected for its size, and set against HSE06's band edges", "program": "VASP 6.6.1, with our DFT code for the band edges and the permittivity, and pydefect 0.10.1 for the correction", "known_error": "Twenty-four acceptors' levels were 0.26 eV from measured ones on average, and mostly too deep; formation energies were 0.5 eV off for Schottky and Frenkel pairs, nearly all in halides, and a like calculation of neutral oxygen vacancies was 0.8 eV off."}, "notes": ["Charges from +1 to −1 were calculated, in a supercell of 56 atoms whose images lie 11.2 Å apart. There, at one mean-value k-point, away from Γ, VASP relaxed nine defect structures with PBEsol, and then, with r²SCAN, the best at each charge that the defect held. A relaxation stops, often at its first step in the second functional, once it is predicted to gain under 4 meV more in the first or 8 meV in the second, and that gain is counted. One that runs out of steps may have up to 50 meV left. The size correction (after Kumagai and Oba) uses a static permittivity of 14.6.", "Only the nearest neighbours are listed, so longer bonds may be left out.", "The remaining notes are on the crystal's structure and ground state.", "The gap in r²SCAN is typically 20 to 30% too narrow, by our tests."], "caution": "The crystal's structure or ground state is in some doubt; see the notes after the results.", "structure": {"origin_choice": 2, "cell": {"a": 11.176}, "sites": [["Mg", "8a", 0.125, 0.125, 0.125], ["Sc", "16d", 0.5, 0.5, 0.5], ["Se", "32e", 0.2575, 0.2575, 0.2575]], "relaxed_in": "r²SCAN", "starting_structure": "a calculated one from the Materials Project"}, "values": {"host_band_gap_eV": 2.03, "stable_charges": [0, -1], "transition_levels": [{"charges": "0/-1", "above_valence_band_eV": 0.06, "below_conduction_band_eV": 1.98, "kind": "shallow acceptor"}], "formation_energy_with_fermi_level_at_valence_band_top_eV": {"+1": 1.11, "0": 1.01, "-1": 1.07}, "formation_energy_with_fermi_level_in_mid_gap_eV": 0.05, "growth_for_these_energies": {"favours_the_defect": "most", "chemical_potentials_from_elements_at_0_K_eV": {"Li": -2.4, "Mg": -2.99}, "in_equilibrium_with": ["elemental Se", "solid Sc₂Se₃ from the Materials Project", "solid LiScSe₂ (structure by analogy)"]}}, "ground_state": {"method": "r²SCAN", "program": "our DFT code", "energy_above_hull_meV_per_atom": 0, "magnetic_order": "none"}, "notes_on_the_results": {"notes": ["Aligned by the mean electrostatic potential, HSE06's valence-band top lies 0.25 eV below r²SCAN's, and its conduction-band bottom 0.24 eV above r²SCAN's, whose gap is 1.54 eV with the supercell's settings. Unless it is said below, a deep level stays put while those edges move, so its depth changes by that edge's shift.", "The level (0/−1) is shallow: no deeper state of its hole was found by a search that began in PBEsol, and a hydrogen-like model with a calculated band mass of 0.89 free-electron masses binds it by roughly 0.057 eV. No positive state was found to be stable in the gap (though the crossing (+1/−1) lies only 0.02 eV inside the valence band).", "At a charge of −1, it has 4 Se at 2.54 to 2.58 Å, where Mg had 4 Se at 2.57 Å.", "At a charge of +1 it or the atoms near it can rearrange, but the best such structure that was found misses being stable by 0.10 eV where it comes nearest: it has 4 Se at 2.49 to 2.63 Å, where Mg had 4 Se at 2.57 Å, and 2 Se atoms have moved 0.8 Å off their sites, and two Se have formed a bond of 2.41 Å.", "With the Fermi level less than 0.97 eV below the conduction-band bottom its energy is below zero, so it would form until it had pushed the Fermi level back.", "The remaining notes are on the crystal's structure and ground state.", "Learned potentials relaxed some other structures of this formula and put them higher, and DFT didn't calculate them, so one may still be lower."]}, "run_times": {"this_property": ["Our DFT code, r²SCAN single point (14 atoms, 3×3×3 k-mesh): 5 s on 4 vCPUs (AMD EPYC 9R45).", "Our DFT code, HSE06 single point (14 atoms, 3×3×3 k-mesh): 29 s on 16 vCPUs (AMD EPYC).", "Our DFT code, r²SCAN single point with band energies (14 atoms, 4×4×4 k-mesh, bands at 4 k-points): 10 s on 4 vCPUs (AMD EPYC).", "Our DFT code, r²SCAN DFPT Γ-point phonons, permittivity and Born charges with their ground state (14 atoms, 4×4×4 k-mesh, further k-points of its own for the field's response): 1.8 min on 4 vCPUs (AMD EPYC 9R45).", "pydefect, finite-size charge corrections, 8 runs: 2 to 3 s each on 4 vCPUs (AMD EPYC), summing to 22 s.", "Its runs, timed or not, include those on the perfect crystal, and any on an element, but not those behind its hull of competing phases."]}}